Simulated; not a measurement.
{"formula": "Zr3Fe2Ir", "space_group": "P4/mmm", "property": "magnetic ground state among collinear orders", "method": {"name": "r²SCAN", "program": "dft", "known_error": "On metals of V to Ni other than oxides and halides in our tests, it told rightly whether a magnet has a net moment or is an antiferromagnet in 82 of 96, made strong magnets' net moments 14% too large on average, and gave moments to 13 of 22 that have no magnetic order. Its competing phases and elements may have used any of our builds. Put on one zero, their energies agreed within 0.13 meV per atom in nine of ten, but about one magnetic run in fifty ended in another state."}, "notes": ["The moments are spins alone, and a site's is that within a sphere whose radius is about 0.4 of its atom's shortest bond.", "A label such as Zr1 counts that element's sites, in the structure's order.", "The values with spin–orbit coupling rest on a further run, with no atom moved and the spins started along c. All the others leave it out.", "The polarisation is averaged over about 0.1 eV.", "Moments that are too large can reverse the polarisation's sign, as they do in iron.", "r²SCAN puts the magnetic metals Cr, Fe and Co too low in energy beside many of their compounds, so one that has been made can seem unstable, most of all where that element is among its competing phases.", "In our tests r²SCAN made most magnetic metals' net moments too large, a few by over half. A weak moment can be several times too large, and even a large one may not be real."], "caution": "Some of these results are doubtful; see the notes after them.", "values": {"magnetic_order": "ferrimagnetic", "kind_of_order_is_decided_in_this_method": true, "net_moment_μB_per_formula_unit": 1.2, "magnetisation_T": 0.14, "site_moments_μB": {"Zr1": -0.5, "Zr2": -0.3, "Fe": 1.74, "Ir": -0.14}, "spin_polarisation_at_fermi_level_percent": 5, "with_spin_orbit": {"sizes_of_spin_moments_μB": {"Zr": {"from": 0.31, "to": 0.51}, "Fe": 1.83}, "net_spin_moment_μB_per_formula_unit": 1.42}, "without_it_on_the_same_k_points": {"sizes_of_spin_moments_μB": {"Zr": {"from": 0.31, "to": 0.51}, "Fe": 1.83}, "net_spin_moment_μB_per_formula_unit": 1.4}, "list_of_orders": [{"order": "parallel spins", "energy_meV_per_magnetic_atom": 0}, {"order": "spins opposed in none of the Fe–Fe pairs at 3.22 Å, none at 3.30 Å and 1/5 at 6.45 Å", "energy_meV_per_magnetic_atom": 18.5}, {"order": "spins opposed in 1/4 of the Fe–Fe pairs at 3.22 Å, none at 3.30 Å and 2/5 at 6.45 Å", "energy_meV_per_magnetic_atom": 47}, {"order": "spins opposed in half of the Fe–Fe pairs at 3.22 Å, none at 3.30 Å and none at 6.45 Å", "energy_meV_per_magnetic_atom": 48}, {"order": "spins opposed in all of the Fe–Fe pairs at 3.22 Å, none at 3.30 Å and none at 6.45 Å (1.3 μB on Fe)", "energy_meV_per_magnetic_atom": 134}]}, "structure": {"cell": {"a": 3.223, "c": 9.765}, "sites": [["Zr", "1a", 0, 0, 0], ["Zr", "2g", 0, 0, 0.3251], ["Fe", "2h", 0.5, 0.5, 0.1691], ["Ir", "1d", 0.5, 0.5, 0.5]], "relaxed_in": "r²SCAN", "starting_structure": "a guess, made by putting other elements into a known structure and scaling its cell"}, "ground_state": {"method": "r²SCAN", "program": "dft", "energy_above_hull_meV_per_atom": 128}, "notes_on_the_results": {"notes": ["By their coarse meshes of k-points, the list's energies can be several meV off.", "This is the lowest state found from 20 collinear starts. The list's distances and energies, per Fe, are from rougher runs with fewer k-points, on the structure relaxed from parallel spins. With the two compared states relaxed and with the full k-points, the best other state whose large spins aren't parallel lies 14.8 meV per Fe higher. The list leaves out further states, from +48 up."]}}